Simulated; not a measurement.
{"formula": "CuZnPdF6", "space_group": "P-31c", "property": "band gap", "method": {"name": "HSE06, without phonons or spin–orbit coupling", "program": "dft", "known_error": "In our tests on 44 magnetic insulators of 3d metals, HSE06 missed the measured gap, mostly an edge of absorption, by 0.7 eV on average, and was usually too wide."}, "notes": ["The least direct gap is taken within one spin.", "Excitations within a partly filled d shell can absorb light far below this gap.", "The remaining notes are on the crystal's structure and ground state.", "r²SCAN can choose the wrong magnetic order, or give one to a crystal that really has none."], "caution": "The crystal's structure or ground state is in some doubt; see the notes after the results.", "structure": {"cell": {"a": 5.237, "c": 9.222}, "sites": [["Cu", "2c", "1/3", "2/3", 0.25], ["Zn", "2d", "2/3", "1/3", 0.25], ["Pd", "2b", 0, 0, 0], ["F", "12i", 0.002, 0.3471, 0.1334]], "relaxed_in": "r²SCAN", "starting_structure": "a calculated one from the Alexandria database"}, "values": {"band_gap_eV": 3.22, "gap_type": "between opposite spins", "valence_top_at": "Γ", "conduction_bottom_at": "M", "least_direct_gap_eV": 3.73, "least_direct_gap_at": "Γ"}, "ground_state": {"method": "r²SCAN", "program": "dft", "energy_above_hull_meV_per_atom": 34, "band_gap_eV": 0.69, "magnetic_order": "ferrimagnetic", "kind_of_order_is_decided_in_this_method": false}, "notes_on_the_results": {"notes": ["The valence top is in the majority spin, and the conduction bottom in the other.", "The remaining notes are on the crystal's structure and ground state.", "The magnetic order is undecided, since the lowest states are too close to rank with confidence.", "A distortion to a lower symmetry strains the crystal by up to 2.9% and shifts atoms by up to 0.07 Å, which is averaged out in the structure that is given."]}, "run_times": {"this_property": ["HSE06 single point with band energies (18 atoms, 32 k-points, bands at 3 k-points, spin-polarised): 52 s on 16 vCPUs (AMD EPYC)."]}}